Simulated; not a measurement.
{"material": "amorphous Si₅₉C₄₁ at 2.348 g/cm³", "family": "covalent amorphous films", "design": {"base": "C", "second": "Si", "second_percent": 59, "third": null, "third_percent": 0, "fourth": null, "fourth_percent": 0, "packing": 93}, "nominal_atomic_percent": {"C": 41.0, "Si": 59.0}, "method": "One cell of this glass, which learned potentials quenched from the melt and DFT then relaxed. One cell's values scatter about the glass's. Springs hindered gas molecules from forming while it was hot, and where there is Si they also hinder any O from bonding to C or H. The density is an input. So fast a quench leaves far more dangling bonds than a real film has, and the composition may really crystallise or unmix. VASP then calculated the cells in r²SCAN+rVV10 at one k-point, without spin. A cell counts as relaxed if no force is over 0.15 eV/Å. A learned potential proposes how the ions follow a strain or a field, and directions in which it slides are pinned. That can leave one cell's modulus a fifth too high. The moduli are Voigt's averages, an upper bound. Neighbours are counted within 0.4 Å of the sum of their covalent radii but not across four-membered rings, and their means are over the atoms other than hydrogen. The mean bond length averages each kind of bond's median, and leaves out bonds to hydrogen. The formation energy is from the elements' crystals and molecules, whose runs had their own cutoff and k-meshes, with no correction. The electrons' responses are plain r²SCAN's. The spectrum is of independent electrons on a finer mesh, with the empty bands raised by HSE06's shift. The index is at 633 nm, from ε∞ in a finite field, with that spectrum's dispersion. A defect's absorption can pull a cell's index below √ε∞.", "check_against_measurements": {"summary": "Against measurements on deposited films, at their measured densities, this method's mean error, and its root-mean-square error in a change, were: Young's modulus 15% high and 31% (9 cases, and 4 with no value); index 31% high and 76% (10 cases, and 7 with no value); dielectric constant κ 4% low and 23% (13 cases, and 1 with no value). Over amorphous materials of all sorts, they were 1% high and 2% for 50 bond lengths, and 1% high and 13% for 53 coordination numbers. The index did no better than predicting no change. No formation energy or thermal conductivity was compared.", "properties": {"Young's modulus": {"bar": "missed, with an error in a change of 31%, against a bar of 22% and 143% for predicting no change", "least_change_taken_as_resolved": "37%"}, "dielectric constant κ": {"bar": "missed, with an error in a change of 23%, against a bar of 15% and 40% for predicting no change", "least_change_taken_as_resolved": "27%"}, "mean bond length": {"bar": "missed, with an error in a change of 2.7% among films, against a bar of 2% and 22% for predicting no change", "least_change_taken_as_resolved": "4%"}, "mean coordination number": {"bar": "missed, with an error in a change of 13% (15% among films), against a bar of 10% and 69% for predicting no change", "least_change_taken_as_resolved": "17%"}}, "failed": {"refractive index": "an error in a change of 76%, against a bar of 3.5% and 18% for predicting no change"}}, "atoms_in_the_cell": {"C": 41, "Si": 59}, "density_g_per_cm3": 2.348, "youngs_modulus_gpa": 164.654, "mean_coordination": 3.86, "mean_bond_length_angstrom": 2.013, "formation_energy_ev_per_atom": 0.305, "pressure_gpa": -6.891, "bulk_modulus_gpa": 80.85, "shear_modulus_gpa": 70.936, "failures": [], "structure_from_the_learned_potential": {"cubic_cell_side_angstrom": 11.498, "positions_angstrom": {"C": [[7.487, 10.358, 5.809], [3.155, 11.275, 0.288], [9.422, 8.354, 1.867], [7.342, 10.1, 2.657], [7.287, 4.691, 5.733], [1.454, 8.503, 5.439], [8.836, 1.683, 6.715], [0.2, 0.016, 6.417], [0.266, 10.272, 1.141], [3.708, 10.731, 8.771], [8.043, 8.428, 9.639], [5.584, 1.092, 6.433], [0.383, 2.648, 5.556], [9.694, 10.163, 7.929], [7.14, 1.216, 3.41], [4.03, 9.91, 5.811], [3.02, 9.151, 2.792], [4.198, 6.511, 10.0], [9.548, 1.316, 1.218], [6.93, 11.23, 8.818], [6.295, 7.654, 4.801], [0.33, 7.623, 2.756], [3.271, 6.856, 7.315], [5.375, 9.328, 10.847], [10.383, 8.926, 5.131], [8.525, 7.463, 6.831], [5.76, 8.651, 7.794], [11.063, 8.165, 10.843], [0.194, 5.662, 5.473], [1.776, 0.091, 4.245], [2.899, 1.561, 7.085], [0.867, 10.785, 9.457], [9.089, 6.338, 3.875], [2.399, 1.947, 10.273], [6.349, 6.027, 8.393], [4.705, 4.18, 6.429], [9.313, 10.697, 10.921], [4.673, 0.277, 3.572], [9.83, 0.475, 3.904], [2.065, 4.399, 7.965], [2.4, 8.484, 11.395]], "Si": [[10.004, 6.735, 7.868], [7.691, 6.163, 0.004], [10.404, 1.2, 5.608], [5.436, 9.994, 9.056], [0.423, 4.207, 6.763], [7.821, 6.531, 5.323], [6.337, 4.565, 7.329], [8.246, 6.892, 2.214], [8.884, 1.024, 11.016], [3.147, 5.147, 6.508], [9.508, 7.36, 10.098], [8.377, 9.651, 1.084], [1.856, 5.436, 4.51], [9.959, 4.285, 7.935], [11.156, 8.392, 1.268], [10.208, 7.905, 3.566], [7.291, 7.619, 8.18], [2.524, 2.691, 8.644], [2.538, 1.522, 0.556], [2.832, 8.587, 6.597], [0.446, 10.129, 5.177], [2.17, 9.846, 1.143], [1.534, 1.194, 5.852], [10.909, 0.288, 2.074], [8.81, 3.616, 6.02], [8.508, 10.171, 9.287], [4.57, 2.49, 7.12], [9.063, 9.295, 6.422], [5.082, 11.062, 0.187], [5.865, 9.181, 5.964], [3.4, 10.598, 4.062], [2.503, 6.091, 8.955], [2.558, 0.119, 9.998], [0.66, 3.44, 3.837], [1.32, 1.384, 2.799], [7.277, 0.391, 6.987], [11.078, 11.315, 8.123], [1.28, 7.772, 10.186], [7.014, 8.446, 11.174], [6.607, 8.366, 3.019], [5.653, 4.173, 4.796], [10.246, 4.878, 4.403], [4.822, 7.103, 8.27], [5.781, 5.37, 10.07], [5.626, 1.536, 4.473], [11.138, 10.131, 10.849], [5.716, 3.042, 9.205], [1.832, 7.881, 3.661], [8.036, 11.083, 4.111], [6.573, 0.988, 10.217], [4.016, 11.454, 7.018], [8.805, 1.602, 2.799], [4.108, 7.912, 11.289], [2.11, 9.541, 8.669], [4.444, 7.955, 2.208], [11.465, 7.483, 6.038], [9.715, 1.901, 8.536], [6.005, 11.452, 2.408], [4.952, 6.483, 4.038]]}}, "structure_relaxed_by_dft": {"cubic_cell_side_angstrom": 11.498, "positions_angstrom": {"C": [[7.489, 10.35, 5.818], [3.157, 11.282, 0.302], [9.41, 8.35, 1.872], [7.348, 10.088, 2.669], [7.288, 4.69, 5.725], [1.441, 8.523, 5.462], [8.853, 1.679, 6.727], [0.213, 0.014, 6.418], [0.257, 10.252, 1.161], [3.709, 10.751, 8.755], [8.034, 8.428, 9.639], [5.581, 1.091, 6.435], [0.376, 2.663, 5.552], [9.72, 10.154, 7.943], [7.144, 1.177, 3.428], [4.018, 9.906, 5.812], [2.991, 9.144, 2.78], [4.193, 6.513, 9.973], [9.568, 1.326, 1.228], [6.95, 11.234, 8.82], [6.243, 7.646, 4.789], [0.311, 7.605, 2.776], [3.283, 6.851, 7.289], [5.368, 9.341, 10.82], [10.382, 8.94, 5.124], [8.525, 7.476, 6.824], [5.755, 8.659, 7.787], [11.043, 8.133, 10.865], [0.222, 5.676, 5.478], [1.758, 0.079, 4.232], [2.898, 1.569, 7.082], [0.884, 10.773, 9.481], [9.076, 6.352, 3.895], [2.409, 1.964, 10.288], [6.365, 6.033, 8.389], [4.709, 4.18, 6.41], [9.293, 10.671, 10.958], [4.658, 0.262, 3.569], [9.841, 0.46, 3.901], [2.054, 4.406, 7.972], [2.407, 8.542, 11.293]], "Si": [[9.997, 6.727, 7.863], [7.671, 6.183, 11.491], [10.406, 1.2, 5.606], [5.455, 10.015, 9.042], [0.398, 4.219, 6.767], [7.801, 6.532, 5.332], [6.326, 4.574, 7.321], [8.252, 6.873, 2.21], [8.907, 1.029, 11.022], [3.147, 5.121, 6.504], [9.492, 7.338, 10.084], [8.383, 9.673, 1.078], [1.904, 5.441, 4.521], [9.942, 4.29, 7.963], [11.135, 8.399, 1.287], [10.174, 7.906, 3.58], [7.288, 7.633, 8.173], [2.51, 2.697, 8.636], [2.497, 1.509, 0.57], [2.84, 8.569, 6.597], [0.435, 10.152, 5.164], [2.16, 9.876, 1.131], [1.524, 1.202, 5.844], [10.919, 0.304, 2.105], [8.831, 3.625, 6.029], [8.519, 10.167, 9.292], [4.57, 2.495, 7.122], [9.062, 9.311, 6.428], [5.079, 11.067, 0.204], [5.859, 9.185, 5.96], [3.384, 10.594, 4.061], [2.525, 6.1, 8.912], [2.575, 0.14, 10.007], [0.691, 3.454, 3.829], [1.359, 1.391, 2.796], [7.289, 0.396, 6.986], [11.106, 11.315, 8.128], [1.225, 7.678, 10.281], [7.005, 8.464, 11.173], [6.584, 8.367, 2.991], [5.667, 4.131, 4.777], [10.269, 4.902, 4.386], [4.839, 7.105, 8.251], [5.783, 5.366, 10.048], [5.62, 1.504, 4.473], [11.124, 10.124, 10.858], [5.733, 3.03, 9.198], [1.798, 7.93, 3.674], [8.062, 11.059, 4.118], [6.582, 0.99, 10.238], [4.02, 11.463, 7.0], [8.794, 1.585, 2.797], [4.13, 7.94, 11.237], [2.164, 9.563, 8.725], [4.432, 7.977, 2.164], [11.461, 7.485, 6.045], [9.764, 1.857, 8.584], [6.004, 11.424, 2.415], [4.941, 6.43, 3.964]]}}, "run_times": ["melt and quenches on learned NEPs in LAMMPS, and an anneal on PET-MAD-S 1.6, 6 runs (100 atoms): 4,327 to 4,579 s each on 4 vCPUs (AMD EPYC).", "r²SCAN+rVV10 relaxation in VASP, 5 runs (100 atoms): 470 to 1,091 s each on 16 vCPUs (AMD EPYC, Intel Xeon).", "r²SCAN response to a field in VASP, 3 runs (100 atoms): 1,605 to 2,665 s each on 16 vCPUs (AMD EPYC, Intel Xeon).", "r²SCAN+rVV10 force constants in VASP, 3 runs (100 atoms): 736 to 941 s each on 16 vCPUs (AMD EPYC).", "r²SCAN+rVV10 elastic constants in VASP, 5 runs (100 atoms): 735 to 1,996 s each on 16 vCPUs (AMD EPYC, Intel Xeon).", "HSE06 levels in VASP, 3 runs (100 atoms): 80 to 137 s each on 16 vCPUs (AMD EPYC, Intel Xeon).", "r²SCAN optical spectrum in VASP, 3 runs (100 atoms): 417 to 439 s each on 16 vCPUs (AMD EPYC)."]}